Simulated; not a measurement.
{"formula": "SrCaAg2Sb2", "space_group": "P-3m1", "property": "Bader charges", "method": {"name": "r²SCAN+rVV10, with Bader's analysis of the density", "program": "our DFT code", "known_error": "In our tests on over 100 crystals, our DFT code's and VASP's mean charges of an element differed by 0.01 e in the median, and by about 0.3 e at most, in perchlorates, where our DFT code's match a calculation with all the electrons."}, "notes": ["A Bader charge is not an oxidation state: in a salt it's usually smaller, and in an alloy it also counts how the atoms share the space.", "Our own script averages the atoms' charges, and gives any maximum of the density on a bond between two like atoms of a non-metal or metalloid to those atoms.", "The values leave out spin–orbit coupling."], "caution": "The crystal's structure or ground state is in some doubt; see the notes after the results.", "structure": {"cell": {"a": 4.729, "c": 8.226}, "sites": [["Sr", "1a", 0, 0, 0], ["Ca", "1b", 0, 0, 0.5], ["Ag", "2d", "1/3", "2/3", 0.2777], ["Sb", "2d", "1/3", "2/3", 0.7419]], "relaxed_in": "r²SCAN+rVV10", "starting_structure": "a calculated one from the Alexandria database"}, "values": {"mean_charges_e": {"Sr": 1.43, "Ca": 1.44, "Ag": -0.39, "Sb": -1.04}, "mean_basin_volumes_Å3": {"Sr": 20.2, "Ca": 14.6, "Ag": 25.1, "Sb": 37.2}}, "ground_state": {"method": "r²SCAN+rVV10", "program": "our DFT code", "energy_above_hull_meV_per_atom": 10, "magnetic_order": "none"}, "notes_on_the_results": {"notes": ["The remaining notes are on the crystal's structure and ground state.", "In r²SCAN+rVV10, a gap as narrow as this crystal's is often half the real one, or less."]}, "run_times": {"this_property": ["Our DFT code, r²SCAN+rVV10 single point with Bader charges (6 atoms, 648 k-points): 14 s on 4 vCPUs (AMD EPYC)."]}}